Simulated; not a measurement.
{"formula": "La12Co5Ge", "space_group": "Immm", "property": "altermagnetism and spin splitting", "method": {"name": "r²SCAN", "program": "dft", "known_error": "Its classing of a given order agreed with a second analysis for all 137 antiferromagnets in our tests, so it is as sure as the calculated order and structure."}, "notes": ["These values belong to the calculated collinear order, which may well not be the real one, and another order would have others.", "The remaining notes are on the crystal's structure and ground state.", "r²SCAN puts the magnetic metals Cr, Fe and Co too low in energy beside many of their compounds, so one that has been made can seem unstable, most of all where that element is among its competing phases.", "r²SCAN can give a metal moments that are too large, or that the real one lacks, and can choose the wrong order."], "caution": "The crystal's structure or ground state is in some doubt; see the notes after the results.", "structure": {"cell": {"a": 9.502, "b": 10.053, "c": 10.357}, "sites": [["La", "8l", 0, 0.1893, 0.2151], ["La", "8m", 0.3141, 0, 0.3338], ["La", "8n", 0.3038, 0.1719, 0], ["Co", "2a", 0, 0, 0], ["Co", "4g", 0, 0.3062, 0], ["Co", "4j", 0.5, 0, 0.1461], ["Ge", "2c", 0.5, 0.5, 0]], "relaxed_in": "r²SCAN", "starting_structure": "a calculated one from the Alexandria database"}, "values": {"is_altermagnet": false, "largest_spin_moment_within_a_sphere_μB": 1.55}, "ground_state": {"method": "r²SCAN", "program": "dft", "energy_above_hull_meV_per_atom": 67, "magnetic_order": "antiferromagnetic"}, "notes_on_the_results": {"notes": ["In the calculated order, spins are parallel out to 6.97 Å, and opposed in all of the Co2–Co2 pairs at 7.12 Å and in all of the Co1–Co2 pairs at 7.29 Å. An element's sites are numbered as they come in the structure. The real crystal's pattern can be another.", "It isn't an altermagnet, since a translation takes one spin's atoms to the other's, which makes the two spins' bands the same at every k-point. None of the orders that were searched is one.", "The remaining notes are on the crystal's structure and ground state.", "The crystal's relaxation moved far from the starting structure."]}}